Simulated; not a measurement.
{"formula": "Am5Ta2O12", "space_group": "C2/m", "property": "electric field gradients and quadrupole couplings", "method": {"name": "r²SCAN", "program": "dft", "known_error": "In our tests on 74 crystals, none a known magnet or with a U, 83 quadrupole couplings lay typically 10% from the measured ones, but small ones can be far off, and in four salts with nearly degenerate d orbitals Fe's Mössbauer splittings were mostly 1.6 to 3 times too large."}, "notes": ["The gradients are for atoms at rest. Vzz is the tensor's principal value of largest size. A coupling is the size of eQVzz/h, for the isotope's tabulated quadrupole moment Q (Stone, IAEA, INDC(NDS)-0833, 2021). A site's number counts its element's sites in the structure's order.", "Spin–orbit coupling is left out, which can move the gradients at and beside Am and Ta. In our tests it moved some heavy elements' by next to nothing, and Bi's in Bi₂Se₃ by over half.", "The gradients are those of the magnetic state, whose order, uneven filling of the orbitals or slight distortion can give a site a gradient or an asymmetry that the structure's symmetry forbids. Where it makes a site's atoms differ, the largest is given. An NQR line leaves out the hyperfine field of that order, which would split it.", "The remaining notes are on the crystal's structure and ground state.", "Nearly all the compounds of Am from which the hull is built are copies of like elements' compounds, so a missing competing phase is likelier than usual.", "A partly filled 5f shell has several states in r²SCAN, and a calculation can end in one that is up to 0.1 eV per atom above the lowest, with another gap and another ranking of the magnetic orders. In our tests against measurement, r²SCAN bound trivalent americium too weakly, by about 0.8 eV for each Am atom, and tetravalent by 0.4. So it can make americium divalent where it really isn't.", "The ground state's moments on americium are the spins alone, without the orbital moments that spin–orbit coupling brings. In trivalent americium, the usual kind, the orbital moment cancels the spin, so americium may really have no moment.", "r²SCAN puts the filled 5f levels of americium too high and the empty ones too low, which can close a gap, and then makes its magnetic order unreliable.", "Without a U, r²SCAN can turn an insulating oxide or halide with moments into a metal.", "r²SCAN can give a metal moments that are too large, or that the real one lacks, and can choose the wrong order."], "caution": "Some of these results are doubtful; see the notes after them.", "values": {"sites": {"Am1": {"Vzz_1e21_V_per_m2": null}, "Am2": {"Vzz_1e21_V_per_m2": null}, "Am3": {"Vzz_1e21_V_per_m2": null}, "Ta": {"Vzz_1e21_V_per_m2": -30.2, "asymmetry": 0.69, "isotope": "181Ta", "quadrupole_coupling_size_MHz": 2311, "highest_NQR_line_MHz": 470}, "O1": {"Vzz_1e21_V_per_m2": -3.42, "asymmetry": 0.12, "Vzz_axis": "at 90° to its shortest bond (to Ta)", "isotope": "17O", "quadrupole_coupling_size_MHz": 2.11, "highest_NQR_line_MHz": 0.633}, "O2": {"Vzz_1e21_V_per_m2": -2.14, "asymmetry": 0.88, "Vzz_axis": "at 89° to its shortest bond (to Ta)", "isotope": "17O", "quadrupole_coupling_size_MHz": 1.33, "highest_NQR_line_MHz": 0.358}, "O3": {"Vzz_1e21_V_per_m2": 1.72, "asymmetry": 0.32, "Vzz_axis": "towards a neighbouring Am", "isotope": "17O", "quadrupole_coupling_size_MHz": 1.06, "highest_NQR_line_MHz": 0.313}, "O4": {"Vzz_1e21_V_per_m2": 1.54, "asymmetry": 0.47, "Vzz_axis": "at 86° to its shortest bond (to Ta)", "isotope": "17O", "quadrupole_coupling_size_MHz": 0.955, "highest_NQR_line_MHz": 0.275}}}, "structure": {"cell": {"a": 12.859, "b": 6.065, "c": 7.574, "beta": 107.38}, "sites": [["Am", "2a", 0, 0, 0], ["Am", "4i", 0.3002, 0, 0.1365], ["Am", "4i", 0.3063, 0, 0.6703], ["Ta", "4h", 0, 0.245, 0.5], ["O", "4i", 0.0006, 0, 0.6748], ["O", "4i", 0.5001, 0, 0.6767], ["O", "8j", 0.1529, 0.2478, 0.0746], ["O", "8j", 0.1588, 0.2653, 0.5796]], "relaxed_in": "r²SCAN", "starting_structure": "a guess, made by putting other elements into another crystal's structure, with its cell estimated from like compounds, by learned potentials and a fit to DFT's volumes"}, "ground_state": {"method": "r²SCAN", "program": "dft", "energy_above_hull_meV_per_atom": 44, "magnetic_order": "ferromagnetic"}, "notes_on_the_results": {"notes": ["In 10²¹ V/m², Vzz comes out as −32.4 (asymmetry 0.45) at Am1, +14.9 (asymmetry 0.02) at Am2 and +13.0 (asymmetry 0.11) at Am3. That isn't given as a value, since the f shell may be partly filled, and this calculation can't be relied on for which of its orbitals are filled.", "By Löwdin's projections, O1's p orbital along the axis of Vzz holds 1.70 electrons, and the two across it 1.61 each on average; O2's p orbital along the axis of Vzz holds 1.67 electrons, and the two across it 1.63 each on average; O3's p orbital along the axis of Vzz holds 1.60 electrons, and the two across it 1.65 each on average. These counts move charge from anions to cations, so they compare only between sites with like neighbours, and to about 0.03 electron. In our tests an imbalance of under 0.2 electron followed the gradient poorly.", "At Ta, a coarser mesh of k-points may change the gradient by up to a quarter, or by 0.04 × 10²¹ V/m² where it is small.", "Where the asymmetry is near 1, Vzz's sign and axis say little.", "The remaining notes are on the crystal's structure and ground state.", "Spin–orbit coupling takes the ground state's density of states at the Fermi level from 0.38 to 0.55 per eV per atom. So large a change may come from a sharp peak, and is then unreliable."]}, "run_times": {"this_property": ["r²SCAN single point with electric field gradients, 2 runs (19 atoms, spin-polarised): 1.8 min (336 k-points) and 5.0 min (768 k-points) on 16 vCPUs (Intel Xeon).", "r²SCAN single point (19 atoms, 384 k-points, spin-polarised): 4.7 min on 16 vCPUs (Intel Xeon).", "Together these used 3.1 vCPU-hours."]}}